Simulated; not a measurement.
{"formula": "YMg5Ni2", "space_group": "Immm", "property": "relaxed structure and formation energy", "method": {"name": "r²SCAN", "program": "dft", "known_error": "On alloys and other crystals with few anions or none in our tests, it missed measured formation enthalpies by 0.05 eV per atom and volumes by 1.5% on average. Its competing phases and elements may have used any of our builds. Put on one zero, their energies agreed within 0.13 meV per atom in nine of ten, but about one magnetic run in fifty ended in another state."}, "notes": ["A learned potential took the relaxation's first steps, and DFT finished it. No distortion of lower symmetry was looked for, except any that an order of spins or orbitals brings, so the crystal may be unstable against one.", "The hull is built from a list of measured and predicted phases of these elements, in the same method. Most of those were relaxed by a learned potential and then loosely by DFT, which in a few left the potential's cell as it was.", "In our tests the cohesive energies of 22 transition metals missed by 0.4 eV per atom on average, and a compound carries its elements' errors in proportion.", "The states at the Fermi level are averaged over about 0.1 eV.", "A label such as Mg1 counts that element's sites, in the structure's order.", "The formation energy is relative to hcp Y (ferromagnetic in r²SCAN, unlike the real metal; the moments lower that metal by about 40 meV per Y atom), hcp Mg and ferromagnetic fcc Ni.", "Our list of phases has no other structure of this formula, so none was compared."], "structure": {"cell": {"a": 4.093, "b": 8.083, "c": 9.535}, "sites": [["Y", "2a", 0, 0, 0], ["Mg", "2d", 0.5, 0, 0.5], ["Mg", "8l", 0, 0.1846, 0.3358], ["Ni", "4j", 0.5, 0, 0.2252]], "relaxed_in": "r²SCAN", "before_relaxation": {"source": "a guess, made by putting other elements into a known structure and scaling its cell", "space_group": "Immm", "cell": {"a": 4.079, "b": 8.076, "c": 9.738}, "sites": [["Y", "2a", 0, 0, 0], ["Mg", "2d", 0.5, 0, 0.5], ["Mg", "8l", 0, 0.1839, 0.3369], ["Ni", "4j", 0.5, 0, 0.2294]]}}, "values": {"formation_energy_eV_per_atom": -0.09, "energy_above_hull_meV_per_atom": 68, "cohesive_energy_eV_per_atom": 2.84, "band_gap_eV": 0.0, "states_at_fermi_level_per_eV_per_atom": 0.54, "unenhanced_sommerfeld_coefficient_mJ_per_K2_per_mol_of_atoms": 1.28, "density_g_per_cm3": 3.45, "volume_Å3_per_atom": 19.72, "magnetic_order": "none", "dimensions_of_bonding": 3, "is_polar": false, "nearest_neighbours_Å": {"Mg–Ni": 2.61, "Y–Ni": 2.97}, "neighbours": {"Y": "4 Ni at 2.97 Å and 12 Mg (4 at 3.53 and 8 at 3.62 Å)", "Mg1": "2 Ni at 2.62 Å (180° apart) and 8 Mg at 2.98 Å", "Mg2": "3 Ni (1 at 2.61 and 2 at 2.74 Å), 6 Mg (2 at 2.83, 3 at 2.98 and 1 at 3.13 Å) and 3 Y (1 at 3.53 and 2 at 3.62 Å)", "Ni": "7 Mg (2 at 2.61, 1 at 2.62 and 4 at 2.74 Å) and 2 Y at 2.97 Å"}, "lowest_mixture_of_other_formulas": [{"formula": "YMg5Ni", "space_group": "Cmcm", "share_of_atoms": 0.583, "formation_energy_eV_per_atom": -0.127, "structure_is_by_analogy": true}, {"formula": "YMgNi4", "space_group": "F-43m", "share_of_atoms": 0.25, "formation_energy_eV_per_atom": -0.337, "structure_is_from": "the Materials Project"}, {"formula": "Mg", "share_of_atoms": 0.167}], "energy_above_that_mixture_meV_per_atom": 68}, "notes_on_the_results": {"notes": ["No lower state came from starting with parallel or opposed spins."]}, "run_times": {"relaxation_and_ground_state": ["The learned potential PET-OMat, first guess at the structure, which DFT may not use (8 atoms): 8 s on 4 vCPUs (AMD EPYC).", "r²SCAN single point, 7 runs (8 atoms): from 8 s (288 k-points, light settings) to 23 s (288 k-points, spin-polarised, light settings) on 4 vCPUs (AMD EPYC), summing to 1.7 min.", "r²SCAN single point, 4 runs (16 atoms, 144 k-points, spin-polarised, light settings): 13 to 20 s each on 16 vCPUs (AMD EPYC), summing to 69 s.", "r²SCAN relaxation (8 atoms, 288 k-points, 5 steps): 10 s on 16 vCPUs (AMD EPYC).", "r²SCAN single point with band energies (8 atoms, 320 k-points, bands at 218 k-points): 8 s on 16 vCPUs (AMD EPYC).", "Together these used 31 vCPU-minutes."]}}